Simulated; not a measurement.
{"formula": "C20H18CdN2O10", "space_group": "P-1", "property": "band gap", "method": {"name": "HSE06, without phonons or spin–orbit coupling, but for the values that name the coupling", "program": "dft", "known_error": "In our tests on 150 semiconductors to which it gave 1 to 4 eV, HSE06 missed the measured gap by 0.3 eV on average, and was up to about 1 eV too narrow in ionic ones."}, "notes": ["HSE06's band edges were sought on its k-mesh, at points where the ground state's bands lie at or near their edges, and where its own levels pointed to a narrower gap. So a place that symmetry doesn't fix is usually taken from those bands, and is only rough.", "Coordinates of k are in the reciprocal axes of the conventional cell."], "structure": {"cell": {"a": 7.815, "b": 8.058, "c": 8.281, "alpha": 84.93, "beta": 71.61, "gamma": 86.08}, "sites": [["N", "2i", 0.4489, 0.7743, 0.6341], ["H", "2i", 0.0658, 0.5992, 0.6165], ["H", "2i", 0.0991, 0.6517, 0.3964], ["H", "2i", 0.2042, 0.3175, 0.703], ["H", "2i", 0.2995, 0.1711, -0.0298], ["H", "2i", 0.3007, 1.0117, 0.0946], ["H", "2i", 0.3419, 0.5198, 0.1814], ["H", "2i", 0.3299, 0.8495, 0.6653], ["H", "2i", 0.3933, 0.6851, 0.8855], ["H", "2i", 0.4909, 0.1402, 0.6194], ["Cd", "1a", 0, 0, 0], ["C", "2i", 0.0426, 0.6076, 0.0325], ["C", "2i", 0.0533, 0.9709, 0.5983], ["C", "2i", 0.0846, 0.5481, 0.4935], ["C", "2i", 0.1283, 0.4435, 0.9842], ["C", "2i", 0.129, 0.9856, 0.4113], ["C", "2i", 0.2506, 0.4352, 0.4485], ["C", "2i", 0.2909, 0.324, 0.5723], ["C", "2i", 0.3662, 0.4355, 0.2815], ["C", "2i", 0.4447, 0.2225, 0.5291], ["C", "2i", 0.4857, 0.6743, 0.758], ["O", "2i", 0.0954, 0.7365, 0.0738], ["O", "2i", 0.1211, 0.9341, 0.717], ["O", "2i", 0.2872, 0.0486, 0.9818], ["O", "2i", 0.2821, 0.3779, 0.9632], ["O", "2i", 0.2827, 0.9681, 0.308]], "relaxed_in": "r²SCAN+rVV10", "starting_structure": "a measured one from the Crystallography Open Database"}, "values": {"band_gap_eV": 3.08, "gap_type": "indirect", "valence_top_at": "zone-boundary point k = (0.5, 0, 0)", "conduction_bottom_at": "zone-boundary point k = (0.5, 0.5, 0.5)", "least_direct_gap_eV": 3.18, "least_direct_gap_at": "near k = (0.29, 0.11, 0.12)", "band_gap_with_spin_orbit_eV": 3.08}, "ground_state": {"method": "r²SCAN+rVV10", "program": "dft", "energy_above_hull_meV_per_atom": 238, "band_gap_eV": 1.9, "magnetic_order": "none"}, "notes_on_the_results": {"notes": ["Spin–orbit coupling doesn't change the gap in r²SCAN on this structure, and so is taken not to change HSE06's."]}, "run_times": {"this_property": ["HSE06 single point with band energies (51 atoms, 3×3×3 k-mesh, bands at 8 k-points): 50 s on 32 vCPUs (AMD EPYC).", "r²SCAN single point, 2 runs (51 atoms): 9 s (3×3×3 k-mesh) and 23 s (80 k-points) on 16 vCPUs (AMD EPYC).", "r²SCAN single point with band energies, 3 runs (51 atoms, 3×3×3 k-mesh): from 15 s (bands at 44 k-points) to 38 s (bands at 108 k-points) on 16 vCPUs (AMD EPYC), summing to 69 s.", "r²SCAN+SOC single point with band energies (51 atoms, 3×3×3 k-mesh, with a search for the band edges over many further k-points): 32 s on 16 vCPUs (AMD EPYC).", "Together these used 62 vCPU-minutes.", "Of these, the runs added for a study of the band edges with spin–orbit coupling (methods run: r²SCAN, r²SCAN+SOC) used 35 vCPU-minutes.", "A calculation may also rest on runs that weren't added for it."]}}